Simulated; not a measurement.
{"material": "amorphous SiO₂/largely crystalline HfO₂ with an oxide layer of 50% P and 50% Yb, at 3.6×10¹⁴ cations/cm²", "family": "thinner and thicker dipole layers between amorphous silica and largely crystalline hafnia", "design": {"dopant": "P", "codopant": "Yb", "share": 50, "cations": 4}, "added_cations_1e14_per_cm2": {"P": 1.81, "Yb": 1.81}, "method": "Learned potentials made this structure. NEP89 quenched the two films, and PET-MAD relaxed them, and then, with every mass set to 25 u, melted the middle of the stack at 5000 K, held it at 3200 K for 4.5 ps, cooled it to 1400 K in 9 ps and then to 100 K, and relaxed it. r²SCAN in VASP at 420 eV (PAW, Γ point, dipole correction) then relaxed it for up to 12 steps, towards 0.12 eV/Å. Atoms tagged 0 stayed where the potentials put them, and those tagged 2 moved as one body. A threshold shift is the vacuum step of a blank, which is the same stack with a layer of HfO₂, less this stack's. The learned potential is poor for open 4f shells, so it melted Lu in place of Yb, and only the DFT relaxation tells the two apart. There Yb is trivalent, with its 4f electrons held in the core, so their levels are left out of the gap. In trials with P alone, at eight cations a cell, no chain of bonds joined the silica to the hafnia in 3 of 16 cells. The shift of such a cell is that of two separate faces with the oxide between them, and not of a bonded gate stack. Our DFT code has no PAW file of Eu, Gd or Yb with 4f in the core, so VASP calculated these cells. The undoped ones are our DFT code's. The blank's layer has as many cations as this one. What HSE06 adds to the blank is taken from a blank with eight. No cell was tested for whether bonds still join the silica to the hafnia.", "check_against_measurements": "At this dose the method failed its check. With La, Al and Y, mean shifts from the blank were 0.165 V off, where predicting no shift gives 0.166, though the three came out in the measured order. From the stack with no layer, which wasn't the check's zero, they were 0.05 V off. The measured values were interpolated or scaled from other doses, and the other elements and quantities are unchecked at this one. No measured shift was compared for P. No measured shift was compared for Yb.", "limits": "There is no silicon channel, gate metal or fixed charge, and the layer was put at the interface by hand. The potentials have no explicit long-range electrostatics. PET-MAD's energies favour large dipoles more than r²SCAN's do, so it probably exaggerates differences between layers. The slab's free faces can set its gap. The melt's height is fixed by an assumed volume for each oxide, which the added thickness mostly repeats.", "note": "This is one small glass. Its step scatters from glass to glass by 0.6 to 1.2 V, depending on the layer, so only the mean of many is a prediction. A state's shares are of its weight inside VASP's PAW spheres, and another division would give other shares.", "zero_of_the_shifts": "The blank only adds HfO₂ to HfO₂, which should shift nothing, yet its vacuum step lies 0.21 ± 0.05 V from that of the stack with no layer, for an unknown cause. So the zero of these shifts is unsure by about that much, and those from the blank were mostly more negative than the measured ones. This layer's mean shift is negative from the blank and positive from the stack with no layer, so the calculation doesn't show which way it moves a threshold.", "threshold_shift_of_all_cells_V": {"mean": -0.205, "standard_error": 0.078, "cells": 126, "mean_from_the_stack_with_no_layer": 0.014}, "r2SCAN": {"vacuum_step_hafnia_less_silica_eV": -0.752, "slab_gap_eV": 3.873, "highest_filled_state_shares": {"O": 0.94, "Si": 0.0, "Hf": 0.06, "Yb": 0.0, "P": 0.0}, "lowest_empty_state_shares": {"O": 0.19, "Si": 0.0, "Hf": 0.79, "Yb": 0.01, "P": 0.0}, "threshold_shift_V": -0.247, "largest_force_left_eV_per_angstrom": 0.133, "dopants": {"P": {"effective_coordination_number": 3.98, "oxygen_bond_angstrom": 1.539, "share_of_its_oxygens_on_Si": 0.25, "share_of_its_oxygens_on_Hf": 0.5}, "Yb": {"effective_coordination_number": 4.59, "oxygen_bond_angstrom": 2.152, "share_of_its_oxygens_on_Si": 0.33, "share_of_its_oxygens_on_Hf": 0.67}}, "Si_O_Si_bridges": 43, "oxygens_on_one_Si": 10, "O_O_bonds": 0}, "structure_from_the_learned_potentials": {"cell_angstrom": [10.5, 10.5, 28.0], "elements": "O O Si O O O O Si Si O O Si O O O Si O O Si Si Si O O Si O O O Si O O Si Si O O O O O Si Si O O O Si Si O O Si O O Si O O O O O O O O O Si O Si Si O O O O Si Si O O Si O Hf O Hf O Hf Hf O O Hf Hf O O O O Hf O O O O O O O Hf O Hf O Hf O Hf O O Hf O O Hf O O O Hf O Hf O O O O O Hf O O O Hf O O O O Hf Hf O Hf Hf Hf O O O Hf O O O O O Hf O Yb Yb O O O O P O P O O", "tags": "011101000101001110010010000011001100010010101110111010100001101011110111112211121121222211222112111112122111222222221111121112121221121222211222111111111111", "positions_angstrom": [[2.293, 9.936, 7.078], [6.136, 0.628, 13.123], [5.206, 1.122, 11.922], [9.438, 6.044, 11.886], [10.026, 10.475, 7.284], [5.632, 6.413, 10.7], [7.614, 9.796, 5.975], [3.198, 8.731, 6.484], [0.568, 2.601, 8.551], [8.238, 2.623, 11.559], [9.346, 1.275, 5.187], [2.736, 10.206, 12.898], [1.461, 1.271, 8.559], [9.196, 4.045, 5.318], [5.637, 2.655, 11.519], [6.786, 5.99, 9.596], [3.635, 0.94, 12.358], [6.15, 9.936, 8.13], [1.002, 10.329, 7.978], [6.943, 3.599, 11.377], [3.392, 6.002, 7.36], [3.493, 7.612, 7.637], [6.702, 4.812, 12.489], [0.441, 7.893, 5.684], [5.853, 1.203, 6.169], [0.282, 7.858, 7.325], [1.754, 5.787, 7.427], [6.083, 5.442, 6.626], [3.147, 3.617, 10.978], [5.382, 0.261, 10.539], [0.398, 6.431, 8.136], [9.341, 2.633, 6.107], [7.093, 4.421, 9.965], [9.544, 3.785, 13.985], [2.081, 8.043, 5.412], [0.166, 2.857, 7.009], [4.703, 9.292, 6.002], [2.815, 4.454, 9.586], [6.062, 10.117, 6.514], [10.09, 9.16, 5.102], [0.744, 2.38, 15.482], [6.029, 2.026, 8.629], [2.779, 4.968, 11.878], [9.2, 10.286, 5.878], [0.803, 9.492, 9.352], [1.433, 3.839, 9.071], [0.393, 9.71, 10.894], [9.614, 5.577, 7.54], [10.115, 0.614, 11.243], [9.671, 2.81, 15.239], [9.754, 2.49, 9.471], [6.267, 6.156, 8.069], [1.645, 5.051, 13.02], [4.55, 5.86, 6.159], [1.769, 9.594, 11.751], [10.116, 6.56, 5.172], [7.469, 5.895, 5.852], [5.995, 3.833, 6.63], [8.076, 2.392, 7.087], [6.359, 0.559, 9.296], [2.582, 5.837, 10.49], [9.087, 5.544, 5.963], [8.991, 1.572, 10.547], [3.85, 4.76, 8.33], [9.829, 8.529, 11.236], [8.063, 6.965, 9.847], [1.779, 0.05, 14.128], [9.472, 7.054, 10.662], [6.465, 2.39, 7.112], [7.892, 0.606, 9.841], [0.198, 6.615, 9.687], [5.574, 5.964, 12.256], [6.5, 4.61, 19.187], [8.184, 0.221, 18.489], [4.674, 0.486, 20.888], [8.166, 1.748, 22.467], [8.936, 3.482, 16.491], [1.313, 5.25, 18.656], [0.411, 0.227, 15.581], [6.412, 2.899, 22.896], [3.894, 9.046, 13.318], [5.88, 8.963, 17.172], [9.912, 4.333, 21.365], [7.783, 2.086, 18.642], [4.673, 5.735, 20.882], [9.919, 0.457, 22.841], [1.162, 0.491, 20.884], [4.668, 6.995, 22.464], [0.546, 8.821, 16.224], [5.944, 7.135, 18.244], [9.921, 8.148, 22.894], [8.169, 8.464, 21.081], [4.671, 8.462, 21.076], [6.694, 9.368, 19.178], [8.556, 6.009, 17.783], [4.667, 1.748, 22.467], [6.111, 2.917, 15.419], [4.695, 5.51, 18.687], [3.625, 3.469, 15.132], [9.992, 5.648, 13.712], [1.926, 0.475, 16.908], [1.163, 1.748, 22.466], [3.078, 4.44, 19.286], [1.163, 3.215, 21.074], [1.165, 6.998, 22.461], [2.304, 9.556, 19.123], [0.604, 6.996, 18.025], [8.294, 3.93, 18.321], [6.422, 0.457, 22.839], [4.666, 3.209, 21.072], [2.915, 5.706, 22.826], [9.919, 9.585, 21.368], [8.162, 5.741, 20.884], [2.914, 4.328, 21.362], [8.163, 3.214, 21.076], [1.157, 5.739, 20.881], [9.113, 1.287, 14.826], [9.874, 0.669, 17.341], [1.83, 4.533, 16.845], [9.705, 7.218, 16.462], [5.798, 8.854, 15.05], [2.916, 8.146, 22.892], [4.012, 9.156, 17.046], [2.292, 2.545, 16.844], [10.031, 4.344, 19.229], [6.416, 5.706, 22.84], [0.724, 6.315, 15.189], [6.416, 8.147, 22.898], [2.256, 8.42, 17.551], [6.422, 9.581, 21.37], [8.174, 0.49, 20.885], [0.913, 0.523, 18.779], [7.752, 7.33, 19.023], [6.414, 4.332, 21.366], [4.111, 5.409, 12.726], [9.914, 2.899, 22.894], [2.916, 0.456, 22.834], [8.168, 6.995, 22.468], [2.915, 2.897, 22.892], [3.13, 6.72, 18.137], [9.85, 9.773, 19.345], [1.168, 8.465, 21.07], [9.912, 5.707, 22.836], [2.919, 9.581, 21.367], [8.748, 6.698, 14.816], [6.978, 1.065, 14.918], [2.633, 5.446, 14.985], [5.714, 7.305, 13.187], [4.992, 4.781, 16.748], [4.33, 2.393, 17.176], [1.42, 2.427, 18.568], [4.849, 3.379, 16.106], [3.888, 7.185, 14.965], [4.792, 8.113, 14.17], [8.306, 8.476, 17.442], [6.864, 0.161, 16.815]]}, "structure_after_r2SCAN": {"cell_angstrom": [10.5, 10.5, 28.0], "elements": "O O Si O O O O Si Si O O Si O O O Si O O Si Si Si O O Si O O O Si O O Si Si O O O O O Si Si O O O Si Si O O Si O O Si O O O O O O O O O Si O Si Si O O O O Si Si O O Si O Hf O Hf O Hf Hf O O Hf Hf O O O O Hf O O O O O O O Hf O Hf O Hf O Hf O O Hf O O Hf O O O Hf O Hf O O O O O Hf O O O Hf O O O O Hf Hf O Hf Hf Hf O O O Hf O O O O O Hf O Yb Yb O O O O P O P O O", "tags": "011101000101001110010010000011001100010010101110111010100001101011110111112211121121222211222112111112122111222222221111121112121221121222211222111111111111", "positions_angstrom": [[2.293, 9.936, 7.078], [6.244, 0.529, 13.09], [5.272, 1.062, 11.948], [9.606, 5.996, 11.952], [10.026, 10.475, 7.284], [5.674, 6.38, 10.703], [7.614, 9.796, 5.975], [3.198, 8.731, 6.484], [0.568, 2.601, 8.551], [8.286, 2.589, 11.563], [9.346, 1.275, 5.187], [2.816, 10.102, 12.887], [1.461, 1.271, 8.559], [9.196, 4.045, 5.318], [5.685, 2.611, 11.576], [6.816, 5.942, 9.596], [3.709, 0.862, 12.403], [6.15, 9.936, 8.13], [1.002, 10.329, 7.978], [6.985, 3.554, 11.386], [3.392, 6.002, 7.36], [3.493, 7.612, 7.637], [6.793, 4.784, 12.484], [0.441, 7.893, 5.684], [5.853, 1.203, 6.169], [0.282, 7.858, 7.325], [1.754, 5.787, 7.427], [6.083, 5.442, 6.626], [3.234, 3.548, 10.943], [5.404, 0.24, 10.537], [0.398, 6.431, 8.136], [9.341, 2.633, 6.107], [7.09, 4.361, 9.953], [9.715, 3.619, 14.003], [2.081, 8.043, 5.412], [0.166, 2.857, 7.009], [4.703, 9.292, 6.002], [2.835, 4.424, 9.594], [6.062, 10.117, 6.514], [10.09, 9.16, 5.102], [0.916, 2.179, 15.489], [6.029, 2.026, 8.629], [2.877, 4.863, 11.9], [9.2, 10.286, 5.878], [0.828, 9.473, 9.338], [1.449, 3.826, 9.076], [0.437, 9.668, 10.888], [9.614, 5.577, 7.54], [10.148, 0.57, 11.213], [9.844, 2.619, 15.245], [9.762, 2.482, 9.47], [6.267, 6.156, 8.069], [1.779, 4.874, 13.073], [4.55, 5.86, 6.159], [1.83, 9.543, 11.722], [10.116, 6.56, 5.172], [7.469, 5.895, 5.852], [5.995, 3.833, 6.63], [8.076, 2.392, 7.087], [6.367, 0.558, 9.294], [2.617, 5.777, 10.547], [9.087, 5.544, 5.963], [9.021, 1.539, 10.543], [3.85, 4.76, 8.33], [9.872, 8.488, 11.236], [8.124, 6.862, 9.909], [1.867, -0.132, 14.135], [9.541, 6.986, 10.713], [6.465, 2.39, 7.112], [7.907, 0.603, 9.821], [0.243, 6.586, 9.689], [5.659, 5.928, 12.258], [6.755, 4.425, 19.19], [8.438, 0.044, 18.521], [4.946, 0.287, 20.879], [8.438, 1.549, 22.458], [9.169, 3.307, 16.525], [1.583, 5.038, 18.66], [0.565, 0.032, 15.629], [6.684, 2.7, 22.887], [3.981, 8.942, 13.296], [6.13, 8.768, 17.216], [10.184, 4.134, 21.356], [8.023, 1.904, 18.649], [4.945, 5.536, 20.874], [10.191, 0.258, 22.832], [1.434, 0.292, 20.875], [4.94, 6.796, 22.455], [0.748, 8.632, 16.256], [6.198, 6.932, 18.228], [10.193, 7.949, 22.885], [8.441, 8.265, 21.072], [4.943, 8.263, 21.067], [6.953, 9.158, 19.194], [8.826, 5.818, 17.838], [4.939, 1.549, 22.458], [6.304, 2.668, 15.392], [4.955, 5.315, 18.682], [3.845, 3.299, 15.098], [10.174, 5.484, 13.753], [2.129, 0.275, 16.891], [1.435, 1.549, 22.457], [3.348, 4.251, 19.29], [1.435, 3.016, 21.065], [1.437, 6.8, 22.452], [2.547, 9.336, 19.107], [0.87, 6.776, 18.021], [8.554, 3.738, 18.353], [6.694, 0.258, 22.83], [4.938, 3.01, 21.063], [3.187, 5.507, 22.817], [10.191, 9.386, 21.359], [8.434, 5.542, 20.875], [3.186, 4.13, 21.353], [8.435, 3.015, 21.067], [1.429, 5.54, 20.872], [9.261, 1.096, 14.86], [10.104, 0.505, 17.385], [2.056, 4.325, 16.845], [9.944, 7.02, 16.507], [5.892, 8.836, 15.043], [3.188, 7.947, 22.883], [4.27, 8.946, 17.134], [2.487, 2.339, 16.813], [10.304, 4.133, 19.233], [6.688, 5.507, 22.831], [0.923, 6.116, 15.219], [6.688, 7.948, 22.889], [2.496, 8.202, 17.544], [6.694, 9.382, 21.361], [8.446, 0.291, 20.876], [1.181, 0.321, 18.788], [7.992, 7.133, 19.038], [6.686, 4.134, 21.358], [4.206, 5.345, 12.731], [10.186, 2.7, 22.885], [3.188, 0.257, 22.826], [8.44, 6.796, 22.459], [3.187, 2.698, 22.883], [3.38, 6.498, 18.105], [10.117, 9.588, 19.351], [1.44, 8.266, 21.061], [10.184, 5.508, 22.827], [3.191, 9.382, 21.358], [8.952, 6.529, 14.871], [7.124, 0.772, 14.922], [2.843, 5.283, 15.02], [5.816, 7.25, 13.206], [5.223, 4.544, 16.752], [4.523, 2.162, 17.12], [1.688, 2.216, 18.553], [5.057, 3.163, 16.078], [4.013, 7.118, 14.983], [4.894, 8.059, 14.18], [8.548, 8.275, 17.466], [7.118, -0.049, 16.864]]}, "run_times": ["melt and quench of 2 cells with the learned potential PET-MAD, 64 runs (156 atoms): 1,892 to 5,159 s each on 4 vCPUs (AMD EPYC, Intel Xeon).", "r²SCAN relaxation in VASP, 128 runs (156 atoms): 728 to 9,802 s each on 16 vCPUs (AMD EPYC, Intel Xeon).", "HSE06 single point in VASP, 4 runs (156 atoms): 1,035 to 1,265 s each on 16 vCPUs (AMD EPYC, Intel Xeon)."]}